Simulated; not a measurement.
{"formula": "Ca2Cu4SnAs3", "space_group": "P-4m2", "property": "Mössbauer parameters", "of": {"nucleus": "119Sn"}, "method": {"name": "r²SCAN", "program": "dft", "known_error": "In our tests its isomer shifts missed 27 measured ones by 0.12 mm/s on average, and its splittings were typically a quarter off, and too large for tin(II)."}, "notes": ["The parameters are for atoms at rest. Velocities are for the γ ray of 23.87 keV. The splitting has the sign of eQVzz, for the excited level's tabulated quadrupole moment Q of −132 mb (Stone, IAEA, INDC(NDS)-0833, 2021).", "The isomer shift is against CaSnO₃ or SnO₂, from the density at the nucleus by a straight line that is fitted to the measured shifts of 27 sites. How well it ranks similar crystals hasn't been tested.", "Spin–orbit coupling is left out, which can move the gradients at and beside Sn. In our tests it moved some heavy elements' by next to nothing, and Bi's in Bi₂Se₃ by over half."], "values": {"sites": {"Sn": {"isomer_shift_mm_per_s": 2.16, "quadrupole_splitting_mm_per_s": 2.03, "Vzz_1e21_V_per_m2": -24.4, "asymmetry": 0, "Vzz_axis": "along c"}}}, "structure": {"cell": {"a": 4.168, "c": 10.571}, "sites": [["Ca", "2g", 0, 0.5, 0.2284], ["Cu", "1a", 0, 0, 0], ["Cu", "1b", 0.5, 0.5, 0], ["Cu", "2g", 0, 0.5, 0.647], ["Sn", "1c", 0.5, 0.5, 0.5], ["As", "1d", 0, 0, 0.5], ["As", "2g", 0, 0.5, 0.8695]], "relaxed_in": "r²SCAN", "starting_structure": "a calculated one from the Alexandria database"}, "ground_state": {"method": "r²SCAN", "program": "dft", "energy_above_hull_meV_per_atom": 57, "magnetic_order": "none"}, "notes_on_the_results": {"notes": ["By Löwdin's projections, Sn's valence shell holds 1.54 s and 2.90 p electrons, of which the p orbital along the axis of Vzz holds 1.26 electrons, and the two across it 0.82 each on average. These counts move charge from anions to cations, so they compare only between sites with like neighbours, and to about 0.03 electron. In our tests such counts followed large changes of a gradient, but not always those of about 10%. In a few test crystals an s electron was worth about +3.6 mm/s of shift, and a p electron −0.4."]}, "run_times": {"this_property": ["r²SCAN single point with electric field gradients (10 atoms, 2,250 k-points): 43 s on 16 vCPUs (AMD EPYC).", "r²SCAN single point with electric field gradients (10 atoms, 968 k-points): 59 s on 4 vCPUs (AMD EPYC).", "r²SCAN single point (10 atoms, 486 k-points): 65 s on 4 vCPUs (AMD EPYC).", "Together these used 20 vCPU-minutes."]}}